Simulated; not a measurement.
{"formula": "LiNbO3", "space_group": "R3c", "property": "a dopant's or impurity's charge states, levels and formation energy", "of": {"defect": "Y on Li's site"}, "series": ["Guests on Li's site in LiNbO3 (R3c)", "Y on Li's site in different crystals"], "results": {"r²SCAN": {"method": {"name": "r²SCAN supercell at one k-point, searched from several starting structures in PBEsol, corrected for its size, and set against HSE06's band edges, with the energies of the states that are stable or nearly so from a larger supercell of 190 atoms", "program": "VASP 6.6.1 for the supercells and the alignment of the band edges, and our DFT code for the host's permittivities, gap in HSE06 and competing phases, with our own scripts for the search, the relaxations and the size correction", "known_error": "As it's run here, against 16 measured levels of s and p elements on a site (12 in Si or Ge), this method was 0.09 eV off on average, or 7% of the gap (34% at worst), where guessing mid-gap is 31% off. That passed our mark. It gave no value for 2 more. The tests of the method as it's run here weren't blind: the calculation, and our rules for which values count, were refined after results on those cases had been seen, though nothing was fitted to them. Formation energies were checked only for 8 interstitial 3d metals in Si, and were 0.43 eV (16%) from measured ones on average, and mostly too low.", "formation_energies": "They are VASP's, all lowered by 0.23 eV, which is our DFT code's difference from it on single points at a charge of +2, each with its own elements. That is because VASP's PAW files here are lighter."}, "values": {"host_band_gap_in_HSE06_eV": 5.03, "stable_charges": [2, 1], "further_charges_may_be_stable": true, "transition_levels": [{"charges": "+2/+1", "above_valence_band_eV": null, "below_conduction_band_eV": null}], "formation_energy_with_fermi_level_at_valence_band_top_eV": {"+2": -6.61, "+1": null}, "formation_energy_with_fermi_level_in_mid_gap_eV": -1.58, "growth_for_these_energies": {"favours_the_defect": "most", "chemical_potentials_from_elements_at_0_K_eV": {"Y": -4.99, "Li": -1.75}, "in_equilibrium_with": ["solid LiNbO₂ from the Materials Project", "solid YNbO₄ from the Materials Project"]}, "unpaired_electrons": {"+2": 0, "+1": 1}}, "bader_charges": {"method": "Bader's partition of r²SCAN's density in our DFT code, on VASP's structures and spins, in units of e. They are usually much smaller than formal charges.", "by_the_cell's_charge": {"+2": {"guest": 2.23, "atom_that_it_replaces": 0.91, "nearest_neighbours": [{"element": "O", "count": 6, "mean_charge": -1.29, "in_the_perfect_crystal": -1.26}]}}}, "second_code": {"method": "Our DFT code repeated the stable states in r²SCAN as single points on VASP's structures and spins, with its own PAW files and its own energies of the elements. It then searched each for a lower electronic state, with the spin free and the atoms held. The structures, the band edges, any change in a larger supercell and any hydrogen-like estimate are taken from the first calculation, so those aren't checked. For a localised carrier only the closed shell at its structure was repeated, since its energy is taken from that.", "formation_energy_from_the_elements_in_mid_gap": {"VASP_eV": -4.6, "dft_eV": -4.82, "difference_as_percent": -4.9}, "search_by_charge": {"+2": "It found no state more than 0.05 eV lower."}}}, "HSE06": {"method": {"name": "HSE06 supercell at one k-point, with the atoms relaxed from where r²SCAN left them after a search in PBEsol, and corrected for its size, with r²SCAN's changes of energy in a larger supercell of 190 atoms", "program": "Our DFT code, after the semilocal runs in VASP 6.6.1, with our own scripts for the search, the relaxations and the size correction", "known_error": "As it's run here, against 18 measured levels of s and p elements on a site (13 in Si or Ge), this method was 0.08 eV off on average, or 9% of the gap (36% at worst), and mostly too high, where guessing mid-gap is 32% off. That passed our mark. The tests of the method as it's run here weren't blind: the calculation, and our rules for which values count, were refined after results on those cases had been seen, though nothing was fitted to them."}, "values": {"host_band_gap_eV": 5.13, "stable_charges": [2, 1, 0], "further_charges_may_be_stable": true, "transition_levels": [{"charges": "+2/+1", "above_valence_band_eV": 4.54, "below_conduction_band_eV": 0.59}, {"charges": "+1/0", "above_valence_band_eV": null, "below_conduction_band_eV": null}]}}, "DD-RSH-CAM": {"method": {"name": "DD-RSH-CAM supercell at one k-point, with the atoms relaxed from where r²SCAN left them after a search in PBEsol, and corrected for its size, with r²SCAN's changes of energy in a larger supercell of 190 atoms", "program": "Our DFT code, after the semilocal runs in VASP 6.6.1, with our own scripts for the search, the relaxations and the size correction", "known_error": "As it's run here, against 16 measured levels of s and p elements on a site (13 in Si or Ge), this method was 0.10 eV off on average, or 10% of the gap (42% at worst), and mostly too high, where guessing mid-gap is 31% off. That passed our mark. It gave no value for 2 more. The tests of the method as it's run here weren't blind: the calculation, and our rules for which values count, were refined after results on those cases had been seen, though nothing was fitted to them."}, "values": {"host_band_gap_eV": 6.19, "stable_charges": [2, 1, 0], "further_charges_may_be_stable": true, "transition_levels": [{"charges": "+2/+1", "above_valence_band_eV": 5.15, "below_conduction_band_eV": 1.04}, {"charges": "+1/0", "above_valence_band_eV": null, "below_conduction_band_eV": null}], "capture_of_a_carrier": {"charge_before": 1, "captures": "hole", "zero_phonon_line_eV": 5.15, "relaxation_energy_eV": 0.78, "mean_phonon_energy_meV": 95, "huang_rhys_factor": 8.2, "classical_barrier_to_nonradiative_capture_eV": 6.17, "emission_peak_if_radiative_eV": 4.37, "emission_width_at_300_K_eV": 0.65}}}}, "formation_energy_from_the_elements_in_mid_gap": {"about": "The guest comes from its element at 0 K, and any atom that it replaces returns to its own, so no compound limits their chemical potentials. The Fermi level is in the middle of HSE06's gap, and each method has its own lowest charge there. The elements have r²SCAN's structures and magnetic orders in each method, but for weak moments and moves worth under 0.05 eV, and any change that r²SCAN found in a larger supercell is added in each. Unless it's noted otherwise, the r²SCAN and rev-vdW-DF2 values are VASP's, shifted by our DFT code's difference from it on single points in r²SCAN. The HSE06 value comes from the same code and supercells as its levels, with no dispersion forces. The rev-vdW-DF2 value comes from single points in VASP on r²SCAN's structures and spins, at each charge within 0.5 eV of the lowest in r²SCAN. HSE06's and rev-vdW-DF2's formation energies haven't been checked against measurements. HSE06's value rests on elemental Y, and a hybrid is poorly suited to a metal with partly filled d bands. The shift of VASP's values is 0.23 eV downwards.", "r²SCAN": {"program": "VASP, shifted towards our DFT code", "charge": 2, "energy_eV": -4.82}, "HSE06": {"program": "our DFT code", "charge": 2, "energy_eV": -4.86, "by_charge_with_fermi_level_at_valence_band_top_eV": {"+2": -9.99, "+1": -5.45}}, "rev-vdW-DF2": {"program": "VASP, shifted towards our DFT code", "charge": 2, "energy_eV": -4.47}, "agreement": {"on_the_sign": "they agree", "spread_eV": 0.39, "spread_as_percent_of_the_mean_size": 8}}, "explaining_quantities": {"about": "These are for the first supercell, and the charges that came out stable, except those whose energy is only an estimate. Each functional relaxes from the last one's structure, and stops once it's predicted to gain under 8 meV more (16 in r²SCAN, after its first step), so distances may be a few hundredths of an Å off its own minimum, or still the last one's. One k-point can split bonds that should be equal, by as much as 6% for a soft centre in a narrow gap, and so a splitting of that size doesn't show a real distortion. A guest's move off its site may be false too. Orbitals are Kohn–Sham ones at the supercell's one k-point, which misses the band edges, and count from that functional's own valence-band top with no correction for the cell's charge, so they aren't transition levels. The nearest atoms needn't all be bonded.", "host_band_edges_on_r²SCAN's_structure_with_the_mean_potentials_aligned": {"r²SCAN": {"valence_band_top_eV": 0.0, "conduction_band_bottom_eV": 3.94}, "HSE06": {"valence_band_top_eV": -0.71, "conduction_band_bottom_eV": 4.32}}, "host_static_permittivity_in_r²SCAN_principal_values": [24.3, 39.6, 39.6], "r²SCAN": {"moments_and_shares": "within VASP's atomic spheres", "nearest_atoms_of_the_replaced_atom_Å": {"O": [2.03, 2.03, 2.03, 2.23, 2.23, 2.23]}, "by_charge": {"+2": {"nearest_atoms_Å": {"O": [2.16, 2.16, 2.16, 2.36, 2.37, 2.37]}, "guest_off_its_site_Å": 0.33, "largest_move_of_a_host_atom_Å": 0.23, "the_cell's_moment_μB": 0, "highest_filled_orbital": {"eV": -0.07, "percent_on_the_guest": 1}, "lowest_empty_orbital": {"eV": 3.83, "percent_on_the_guest": 0}}, "+1": {"is_settled": false, "nearest_atoms_Å": {"O": [2.14, 2.16, 2.16, 2.32, 2.32, 2.35]}, "guest_off_its_site_Å": 0.26, "largest_move_of_a_host_atom_Å": 0.22, "percent_of_the_trapped_carrier_on_the_guest": 0}}}, "HSE06": {"moments_and_shares": "Hirshfeld's and Voronoi's, in our DFT code", "nearest_atoms_of_the_replaced_atom_Å": {"O": [2.06, 2.06, 2.06, 2.24, 2.25, 2.25]}, "by_charge": {"+2": {"nearest_atoms_Å": {"O": [2.16, 2.16, 2.16, 2.35, 2.36, 2.36]}, "guest_off_its_site_Å": 0.31, "largest_move_of_a_host_atom_Å": 0.19, "the_cell's_moment_μB": 0, "highest_filled_orbital": {"eV": -0.06, "percent_on_the_guest": 0}, "lowest_empty_orbital": {"eV": 5.12, "percent_on_the_guest": 0}}, "+1": {"nearest_atoms_Å": {"O": [2.15, 2.17, 2.19, 2.34, 2.34, 2.37]}, "guest_off_its_site_Å": 0.26, "largest_move_of_a_host_atom_Å": 0.19, "the_cell's_moment_μB": 1, "moment_on_the_guest_μB": 0.0, "highest_filled_orbital": {"eV": 4.24, "percent_on_the_guest": 0}, "lowest_empty_orbital": {"eV": 5.05, "percent_on_the_guest": 0}}}}, "DD-RSH-CAM": {"moments_and_shares": "Hirshfeld's and Voronoi's, in our DFT code", "nearest_atoms_of_the_replaced_atom_Å": {"O": [2.08, 2.08, 2.08, 2.25, 2.26, 2.26]}, "by_charge": {"+2": {"nearest_atoms_Å": {"O": [2.17, 2.17, 2.17, 2.34, 2.35, 2.35]}, "guest_off_its_site_Å": 0.28, "largest_move_of_a_host_atom_Å": 0.17, "the_cell's_moment_μB": 0, "highest_filled_orbital": {"eV": -0.06, "percent_on_the_guest": 0}, "lowest_empty_orbital": {"eV": 6.17, "percent_on_the_guest": 0}}, "+1": {"nearest_atoms_Å": {"O": [2.15, 2.16, 2.18, 2.3, 2.3, 2.34]}, "guest_off_its_site_Å": 0.23, "largest_move_of_a_host_atom_Å": 0.2, "the_cell's_moment_μB": 1, "moment_on_the_guest_μB": 0.0, "highest_filled_orbital": {"eV": 4.11, "percent_on_the_guest": 0}, "lowest_empty_orbital": {"eV": 6.21, "percent_on_the_guest": 0}}}}}, "structure": {"host": {"relaxed_in": "r²SCAN", "relaxed_by": "our DFT code", "cell": {"a": 5.138, "c": 13.884}, "sites": [["Li", "6a", 0, 0, 0], ["Nb", "6a", 0, 0, 0.2181], ["O", "18b", 0.0448, 0.3435, 0.2812]], "starting_structure": "a measured one from the Crystallography Open Database"}, "defect_in_r²SCAN": {"supercell_vectors_Å": [[-5.138, -8.899, 0.0], [-10.275, 0.0, 0.0], [-5.138, -2.966, -9.256]], "the_16_nearest_atoms_from_the_guest_by_charge_Å": {"+2": [["O", 2.11, 0.07, -0.47], ["O", -1.12, 1.79, -0.47], ["O", -1.01, -1.86, -0.46], ["O", 0.93, 1.24, 1.78], ["O", 0.61, -1.43, 1.78], ["O", -1.55, 0.19, 1.78], ["O", 0.66, 1.49, -2.6], ["O", 0.96, -1.32, -2.6], ["O", -1.63, -0.18, -2.62], ["O", 1.58, -2.8, -0.39], ["O", 1.63, 2.77, -0.38], ["O", -3.23, 0.03, -0.39], ["Nb", -2.66, 1.59, 1.02], ["Nb", -0.05, -3.1, 1.03], ["Nb", 2.71, 1.52, 1.02], ["Nb", 0.0, 0.0, 3.32]], "+1, not settled": [["O", 2.07, 0.09, -0.55], ["O", -1.01, -1.83, -0.54], ["O", -1.12, 1.77, -0.54], ["O", 0.58, -1.41, 1.75], ["O", 0.92, 1.26, 1.72], ["O", -1.58, 0.2, 1.73], ["O", -1.64, -0.18, -2.7], ["O", 0.97, -1.31, -2.72], ["O", 0.65, 1.53, -2.71], ["O", 1.57, -2.75, -0.45], ["Nb", 0.0, 0.0, 3.24], ["O", 1.61, 2.78, -0.45], ["Nb", -0.06, -3.12, 0.92], ["Nb", 2.72, 1.52, 0.94], ["Nb", -2.67, 1.61, 0.95], ["O", -3.23, 0.05, -0.46]]}}}, "notes": {"on all the methods": ["Charges from +2 to 0 were calculated, in a supercell of 80 atoms whose images lie 10.3 Å apart. There, at one mean-value k-point, away from Γ, VASP relaxed 28 defect structures with PBEsol, and then, with r²SCAN, the best at each charge that the defect held. A relaxation stops, often at its first step in the second functional, once it is predicted to gain under 4 meV more in the first or 8 meV in the second (16 after its first step), and that gain is counted. One that runs out of steps may have up to 50 meV left. The size correction (after Kumagai and Oba) uses a static permittivity of 24 to 40 by axis. Of the structures in PBEsol, 16 began from random distortions, at charges of +2 and +1, and two of these came to no usable end. Where PBEsol left other forms near the best there, the lowest few were relaxed in r²SCAN too. That stage found no clearly lower state that is counted.", "Only the nearest neighbours are listed, so longer bonds may be left out.", "Every value leaves out spin–orbit coupling, which in r²SCAN narrows the host's gap by 0.04 eV (1%).", "The host was relaxed with its symmetry kept. On a coarser k-mesh that both codes took, VASP's gap with the supercell's PAW files differs from our DFT code's in HSE06 by −0.108 eV (−2.2%), and in DD-RSH-CAM by −0.125 eV (−2.1%). The conduction-band bottom is set by our DFT code's gap, so depths below it from VASP's cells would change by as much against VASP's own.", "DD-RSH-CAM's share of exact exchange comes from the electronic permittivity in r²SCAN, and wasn't made self-consistent. Fitted to the screening in the random-phase approximation on r²SCAN's bands, its inverse range is 1.40 Å⁻¹.", "The search can still miss a lower structure. In 91 settled defects of a random sample, twelve further random starting structures at each charge that they held lowered the least energy at some Fermi level by over 0.1 eV in 11, in r²SCAN's first supercell. The median of those falls was 0.4 eV (17% of the gap), and the largest 1.9 eV. Counting unstable charges too, 27 of 424 states fell by over 0.1 eV. This record's values include no such further random structures.", "To scale any error here, 0.1 eV is 2% of this crystal's gap in HSE06. The tests and other runs of ours that the methods' notes cite mostly used earlier builds of the programs."], "on r²SCAN": ["Aligned by the mean electrostatic potential, HSE06's valence-band top lies 0.71 eV below r²SCAN's, and its conduction-band bottom 0.38 eV above r²SCAN's, whose gap is 3.94 eV with the supercell's settings. Unless it is said below, a deep level stays put while those edges move, so its depth changes by that edge's shift.", "With r²SCAN, VASP also relaxed the states that are stable or nearly so in a larger supercell, of 190 atoms whose images lie 13.7 Å apart, and corrected them likewise. That changed their energies by +0.10 eV at +2, +0.14 eV at +1 and +0.03 eV at +1 with the electron trapped. The results include those changes, while the structures are the first cell's. Any other charge takes the change of the nearest one that was repeated without a trapped carrier. Counting from the valence-band top, the first cell alone gave (+2/+1) at 4.46 eV; (+1/0) not settled. Not all of that is settled.", "It isn't known whether the defect can turn negative.", "At a charge of +2, it has 6 O at 2.16 to 2.37 Å, where Li had 6 O at 2.05 to 2.24 Å, and lies 0.3 Å off the site. At a charge of +1 the defect has the localised electron. 26% of its orbital is on one Nb, with 47% in all on three more Nb, up to 5.4 Å away. The first Nb's 6 bonds to O, of 1.90 to 2.11 Å, change by between −0.04 and +0.05 Å. Farther out, one Y at 6.08 Å moves most, by 0.07 Å.", "The following capture's numbers are only for information, and aren't settled, since the energy of one of its two charges isn't. At a charge of +1 the defect can capture a hole from the valence-band top, which frees 4.39 eV. The atoms then move, by 1.3 amu^½ Å in mass-weighted distance, and give 0.72 eV to phonons, so the emission peaks at 3.67 eV. That relaxation includes its change of +0.23 eV from the first supercell to the larger one in r²SCAN. Of the first supercell's 0.49 eV, 0.32 eV is the correction for the cell's size, mostly for the ions' polarisation beyond it. The motion and its forces are only those within the cell. By the forces that set off that motion, the phonons' mean energy is 71 meV, and so the Huang–Rhys factor is 10. That makes the band 0.53 eV wide at half its height in the cold, and 0.57 eV at 300 K. The two states' parabolas cross 4.7 eV up, which is the classical barrier to capture without light. Any error in HSE06's gap passes into these energies.", "At a charge of +1 the electron is loosely trapped. In our tests such ones came out up to 1.1 eV deeper than in HSE06, so that charge's energy and levels aren't settled. Whether a charge more negative than +1 is stable isn't known, since that turns on an energy that this method can't give.", "These numbers aren't settled, and are only for information. With the Fermi level at the valence-band top, the formation energy came out at −2.22 eV at a charge of +1 and 2.80 eV or less at 0. A bound isn't a run's energy, but that of the next charge with a weakly bound carrier added. A localised carrier's energy is from an orbital of the distorted cell without it, and moves with its band edge from r²SCAN to HSE06. Counted from the valence-band top, the runs put the level (+2/+1) at 4.39 eV.", "O₂ is taken as no richer than at 1000 K and 1 bar, and all else is at 0 K. With the Fermi level less than 3.30 eV above the valence-band top its energy is below zero, so it would form until it had pushed the Fermi level back.", "Where Y has a partly filled d shell, its levels are less sure, since r²SCAN misplaces such a shell. In such a compound of Nb, HSE06's gap may be too wide as well as too narrow, and the levels' depths err with it. The edges' error also passes into the formation energies of charged states, and of those with a shallow or localised carrier.", "The chemical potentials rest on energies at 0 K in r²SCAN, by our DFT code, of the elements, the host and any competing phases, each relaxed within its symmetry and searched for lower magnetic states in small cells. Those phases were picked from lists of known and predicted crystals by earlier calculations and learned potentials' estimates, so one may have been missed. Unmeasured cells that seem to be only the host with a little of the guest weren't counted.", "The formation energy depends only on the difference between the two chemical potentials, and other pairs may give the same."], "on HSE06": ["Our DFT code then relaxed the perfect cell and three of the defect's structures in HSE06, on the same lattice. The perfect cell's atoms moved by up to 0.06 Å, which gained 0.96 eV, and the defect's structures were given the same moves beforehand. The valence-band top and the gap of 5.13 eV are HSE06's by our DFT code for the crystal's own cell, whose atoms were relaxed likewise, but on a k-mesh and with its symmetry kept. That widened the gap by 0.10 eV.", "At each structure's end our DFT code searched for a lower electronic state, with the net spin free. The atoms were held in that search, so it can miss a state that is lower only once they have moved. For the states that count it found none more than 0.03 eV lower.", "With r²SCAN, VASP also relaxed the states that are stable or nearly so in a larger supercell, of 190 atoms whose images lie 13.7 Å apart, and corrected them likewise. That changed their energies by +0.10 eV at +2 and +0.03 eV at +1. HSE06 wasn't run in that cell, and its energies at those charges are given the same changes. Any other charge takes the change of the nearest one that was repeated without a trapped carrier. Where its own electron is spread and not trapped, that state takes the change of the one without it.", "It isn't known whether the defect can turn negative.", "Counting from the valence-band top, the study from r²SCAN's energies, in HSE06's gap of 5.03 eV on r²SCAN's structure, has (+2/+1) at 4.39 eV; (+1/0) not settled. That study's energy at a charge of +1 isn't plain r²SCAN's, whose self-interaction tends to spread a carrier. The trapped electron's energy is taken from its orbital, as calculated in the same structure without that carrier. Not all of that study's levels are settled.", "At a charge of +2, it has 6 O at 2.16 to 2.36 Å, where Li had 6 O at 2.09 to 2.26 Å, and lies 0.3 Å off the site. At a charge of +1, with one unpaired electron and 65% of the atoms' spin on four Nb, it has 6 O at 2.15 to 2.37 Å, where Li had 6 O at 2.09 to 2.26 Å, and lies 0.3 Å off the site.", "The defect's own relaxation in HSE06 gained 0.08 eV at +2 and 0.09 eV at +1. With self-interaction taken out, the study in r²SCAN traps an electron 0.64 eV from the conduction-band bottom, at a charge of +1. Methods can differ by half an eV or more on such a carrier, even on one structure.", "Of that relaxation, 0.25 eV is the correction for the cell's size, mostly for the ions' polarisation beyond it. The motion and its forces are only those within the cell. By the forces that set off that motion, the phonons' mean energy is 56 meV, and so the Huang–Rhys factor is 9.1. That makes the band 0.40 eV wide at half its height in the cold, and 0.45 eV at 300 K. The two states' parabolas cross 8.0 eV up, which is the classical barrier to capture without light. Any error in HSE06's gap passes into these energies. Stiff modes rule the phonons' mean energy, so the Huang–Rhys factor is a lower bound. This hybrid's light, as it's calculated here, wasn't checked against measurement.", "In such a compound of Nb, HSE06's gap may be too wide as well as too narrow, and the levels' depths err with it."], "on DD-RSH-CAM": ["Our DFT code then relaxed the perfect cell and three of the defect's structures in DD-RSH-CAM, on the same lattice. The perfect cell's atoms moved by up to 0.08 Å, which gained 1.75 eV, and the defect's structures were given the same moves beforehand. The valence-band top and the gap of 6.19 eV are DD-RSH-CAM's by our DFT code for the crystal's own cell, whose atoms were relaxed likewise, but on a k-mesh and with its symmetry kept. That widened the gap by 0.16 eV. DD-RSH-CAM's share of exact exchange falls from 100% at short range to 20% at long range, which is the inverse of the crystal's electronic permittivity, and is half way between at 0.3 Å. Where a band edge is made of d levels whose shell isn't full, DD-RSH-CAM's gap can be far too wide: by 1 to 3 eV in the monoxides from MnO to NiO (Liu et al., 2020, J. Phys.: Condens. Matter 32, 015502). In our tests it is 0.7 eV too wide in TiO₂, whose shell is empty, and in LiCoO₂, whose cobalt has no moment, it is 6.5 eV where HSE06 gives 4.2.", "At each structure's end our DFT code searched for a lower electronic state, with the net spin free. The atoms were held in that search, so it can miss a state that is lower only once they have moved. For the states that count it found none more than 0.03 eV lower.", "With r²SCAN, VASP also relaxed the states that are stable or nearly so in a larger supercell, of 190 atoms whose images lie 13.7 Å apart, and corrected them likewise. That changed their energies by +0.10 eV at +2 and +0.03 eV at +1. DD-RSH-CAM wasn't run in that cell, and its energies at those charges are given the same changes. Any other charge takes the change of the nearest one that was repeated without a trapped carrier. Where its own electron is spread and not trapped, that state takes the change of the one without it.", "As the Fermi level rises through the gap, the defect's charge goes from +2 to +1, then 0. (+2/+1) lies 5.15 eV above the valence-band top and 1.04 eV below the conduction-band bottom. (+1/0) isn't settled: at a charge of 0, a further electron may well be held like the one before it, but this method can't show by how much. It isn't known whether the defect can turn negative.", "Counting from the valence-band top, the study from r²SCAN's energies, in HSE06's gap of 5.0 eV, has (+2/+1) at 4.39 eV; (+1/0) not settled. That puts (+2/+1) 0.64 eV below HSE06's conduction-band bottom. That study's energy at a charge of +1 isn't plain r²SCAN's, whose self-interaction tends to spread a carrier. The trapped electron's energy is taken from its orbital, as calculated in the same structure without that carrier. Not all of that study's levels are settled.", "At a charge of +2, it has 6 O at 2.17 to 2.35 Å, where Li had 6 O at 2.10 to 2.27 Å, and lies 0.3 Å off the site. At a charge of +1, with one unpaired electron and 65% of the atoms' spin on one Nb, it has 6 O at 2.15 to 2.34 Å, where Li had 6 O at 2.10 to 2.27 Å.", "The defect's own relaxation in DD-RSH-CAM gained 0.16 eV at +2 and 0.28 eV at +1. With self-interaction taken out, the study in r²SCAN traps an electron 0.64 eV from the conduction-band bottom, at a charge of +1. Methods can differ by half an eV or more on such a carrier, even on one structure.", "At a charge of +1 the defect can capture a hole from the valence-band top, which frees 5.15 eV. The atoms then move, by 1.6 amu^½ Å in mass-weighted distance, and give 0.78 eV to phonons, so the emission peaks at 4.37 eV. Of that relaxation, 0.18 eV is the correction for the cell's size, mostly for the ions' polarisation beyond it. The motion and its forces are only those within the cell. By the forces that set off that motion, the phonons' mean energy is 95 meV, and so the Huang–Rhys factor is 8.2. That makes the band 0.64 eV wide at half its height in the cold, and 0.65 eV at 300 K. The two states' parabolas cross 6.2 eV up, which is the classical barrier to capture without light. Any error in DD-RSH-CAM's gap passes into these energies. Stiff modes rule the phonons' mean energy, so the Huang–Rhys factor is a lower bound. This hybrid's light, as it's calculated here, wasn't checked against measurement."]}, "run_times": ["HSE06 single point, with a search for lower states, in our DFT code, 2 runs (80 atoms): 334 to 359 s each on 8 vCPUs (AMD EPYC, Intel Xeon).", "HSE06 relaxation, with a search for lower states, in our DFT code, 4 runs (80 atoms): 281 to 2,278 s each on 8 vCPUs (AMD EPYC, Intel Xeon).", "HSE06 band edges of the host in our DFT code (10 atoms): 14 s on 16 vCPUs (AMD EPYC).", "HSE06 relaxation of the host's own cell in our DFT code (10 atoms): 31 s on 8 vCPUs (AMD EPYC).", "HSE06 band edges of the host in our DFT code (10 atoms): 104 s on 8 vCPUs (Intel Xeon).", "DD-RSH-CAM single point, with a search for lower states, in our DFT code, 2 runs (80 atoms): 384 to 486 s each on 8 vCPUs (AMD EPYC, Intel Xeon).", "DD-RSH-CAM relaxation, with a search for lower states, in our DFT code, 4 runs (80 atoms): 386 to 5,436 s each on 8 vCPUs (AMD EPYC, Intel Xeon).", "DD-RSH-CAM band edges of the host in our DFT code (10 atoms): 30 s on 16 vCPUs (AMD EPYC).", "DD-RSH-CAM relaxation of the host's own cell in our DFT code (10 atoms): 57 s on 8 vCPUs (AMD EPYC).", "DD-RSH-CAM band edges of the host in our DFT code (10 atoms): 84 s on 8 vCPUs (Intel Xeon).", "HSE06 single point of a reference in our DFT code, 2 runs (1 to 2 atoms): 10 to 32 s each on 8 vCPUs (AMD EPYC).", "r²SCAN single point, with a search for lower states, in our DFT code, 3 runs (80 atoms): 29 to 99 s each on 8 vCPUs (AMD EPYC, Intel Xeon).", "r²SCAN single point of a reference in our DFT code, 2 runs (1 to 2 atoms): 3 to 11 s each on 8 vCPUs (AMD EPYC, Intel Xeon)."]}